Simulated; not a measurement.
{"formula": "FeH2Cl2", "space_group": "Cccm", "property": "electric field gradients and quadrupole couplings", "method": {"name": "r²SCAN+U+rVV10 (U = 2.5 eV on Fe)", "program": "dft", "known_error": "In our tests on 74 crystals, none a known magnet or with a U, 83 quadrupole couplings lay typically 10% from the measured ones, but small ones can be far off, and in four salts with nearly degenerate d orbitals Fe's Mössbauer splittings were mostly 1.6 to 3 times too large."}, "notes": ["The gradients are for atoms at rest. Vzz is the tensor's principal value of largest size. A coupling is the size of eQVzz/h, for the isotope's tabulated quadrupole moment Q (Stone, IAEA, INDC(NDS)-0833, 2021).", "The gradients are those of the magnetic state, whose order, uneven filling of the orbitals or slight distortion can give a site a gradient or an asymmetry that the structure's symmetry forbids. Where it makes a site's atoms differ, the largest is given. An NQR line leaves out the hyperfine field of that order, which would split it.", "Our tests had no ²H.", "The remaining notes are on the crystal's structure and ground state.", "In our tests on five chlorides and bromides, the gap in r²SCAN with a U was up to 1.5 eV too narrow.", "r²SCAN+U+rVV10 can choose the wrong magnetic order, or give one to a crystal that really has none."], "caution": "Some of these results are doubtful; see the notes after them.", "values": {"sites": {"Fe": {"Vzz_1e21_V_per_m2": 18.1, "asymmetry": 0.49}, "H": {"Vzz_1e21_V_per_m2": 3.21, "asymmetry": 0.01, "isotope": "2H", "quadrupole_coupling_size_MHz": 0.222, "highest_NQR_line_MHz": 0.167}, "Cl": {"Vzz_1e21_V_per_m2": 8.29, "asymmetry": 0.97, "isotope": "35Cl", "quadrupole_coupling_size_MHz": 16.4, "highest_NQR_line_MHz": 9.39}}}, "structure": {"cell": {"a": 5.355, "b": 5.513, "c": 12.793}, "sites": [["Fe", "4a", 0, 0, 0.25], ["H", "8l", 0.199, 0.296, 0], ["Cl", "8k", 0.25, 0.25, 0.3518]], "relaxed_in": "r²SCAN+U+rVV10 (U = 2.5 eV on Fe)", "starting_structure": "a calculated one from the Alexandria database"}, "ground_state": {"method": "r²SCAN+U+rVV10", "program": "dft", "energy_above_hull_meV_per_atom": 59, "magnetic_order": "antiferromagnetic"}, "notes_on_the_results": {"notes": ["By Löwdin's projections, Cl's p orbital along the axis of Vzz holds 1.79 electrons, and the two across it 1.91 each on average. These counts move charge from anions to cations, so they compare only between sites with like neighbours, and to about 0.03 electron. In our tests an imbalance of under 0.2 electron followed the gradient poorly.", "Where the asymmetry is near 1, Vzz's sign and axis say little.", "The remaining notes are on the crystal's structure and ground state.", "The crystal's relaxation began in space group C2/c with 10 atoms in the primitive cell, and ended within 0.03 Å of the higher symmetry of space group Cccm.", "The electrons with a U may settle in several states, and this is the lowest that a search found in this cell."]}, "run_times": {"this_property": ["r²SCAN+U+rVV10 single point with electric field gradients (20 atoms, 100 k-points, spin-polarised): 45 s on 16 vCPUs (Intel Xeon).", "r²SCAN+U+rVV10 single point (20 atoms, 100 k-points, spin-polarised): 73 s on 16 vCPUs (Intel Xeon).", "Together these used 31 vCPU-minutes."]}}